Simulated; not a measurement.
{"formula": "Ti10CuSn6", "space_group": "P-31m", "property": "electric field gradients and quadrupole couplings", "method": {"name": "r²SCAN", "program": "dft", "known_error": "In our tests on 74 crystals, none a known magnet or with a U, 83 quadrupole couplings lay typically 10% from the measured ones, but small ones can be far off, and in four salts with nearly degenerate d orbitals Fe's Mössbauer splittings were mostly 1.6 to 3 times too large."}, "notes": ["The gradients are for atoms at rest. Vzz is the tensor's principal value of largest size. A coupling is the size of eQVzz/h, for the isotope's tabulated quadrupole moment Q (Stone, IAEA, INDC(NDS)-0833, 2021). A site's number counts its element's sites in the structure's order.", "Spin–orbit coupling is left out, which can move the gradients at and beside Sn. In our tests it moved some heavy elements' by next to nothing, and Bi's in Bi₂Se₃ by over half.", "The remaining notes are on the crystal's structure and ground state.", "r²SCAN can give a metal moments that are too large, or that the real one lacks, and can choose the wrong order."], "caution": "Some of these results are doubtful; see the notes after them.", "structure": {"cell": {"a": 8.109, "c": 5.539}, "sites": [["Ti", "2c", "1/3", "2/3", 0], ["Ti", "2d", "1/3", "2/3", 0.5], ["Ti", "6k", 0.2567, 0, 0.2656], ["Cu", "1a", 0, 0, 0], ["Sn", "6k", 0.3877, 0, 0.7561]], "relaxed_in": "r²SCAN", "starting_structure": "a calculated one from the Materials Project"}, "values": {"sites": {"Ti1": {"Vzz_1e21_V_per_m2": -2.24, "asymmetry": 0.09, "isotope": "49Ti", "quadrupole_coupling_size_MHz": 13.4, "highest_NQR_line_MHz": 2.87}, "Ti2": {"Vzz_1e21_V_per_m2": -2.25, "asymmetry": 0.35, "isotope": "49Ti", "quadrupole_coupling_size_MHz": 13.4, "highest_NQR_line_MHz": 2.85}, "Ti3": {"Vzz_1e21_V_per_m2": 2.09, "asymmetry": 0.3, "isotope": "49Ti", "quadrupole_coupling_size_MHz": 12.5, "highest_NQR_line_MHz": 2.65}, "Cu": {"Vzz_1e21_V_per_m2": 1.37, "asymmetry": 0.8, "Vzz_axis": "at 21° to its shortest bond (to Ti)", "isotope": "63Cu", "quadrupole_coupling_size_MHz": 7.27, "highest_NQR_line_MHz": 4.01}, "Sn": {"Vzz_1e21_V_per_m2": 11.5, "asymmetry": 0.71}}}, "ground_state": {"method": "r²SCAN", "program": "dft", "energy_above_hull_meV_per_atom": 17, "magnetic_order": "antiferromagnetic", "kind_of_order_is_decided_in_this_method": false}, "notes_on_the_results": {"notes": ["By Löwdin's projections, Cu's d orbitals hold 9.65 electrons, and dxy + dx²−y² − (dxz + dyz)/2 − dz² is +0.01, with z along the axis of Vzz. These counts move charge from anions to cations, so they compare only between sites with like neighbours, and to about 0.03 electron. A positive imbalance makes Vzz more positive, but uneven p orbitals, which aren't counted, often outweigh it.", "At Ti1, Ti2, Ti3 and Sn, a coarser mesh of k-points may change the gradient by up to a quarter, or by 0.04 × 10²¹ V/m² where it is small.", "The gradients are those of the magnetic state, whose order, uneven filling of the orbitals or slight distortion can give a site a gradient or an asymmetry that the structure's symmetry forbids. Where it makes a site's atoms differ, the largest is given. Vzz runs from +1.60 to +2.09 at Ti3 and from +10.0 to +11.5 at Sn. An NQR line leaves out the hyperfine field of that order, which would split it.", "Where the asymmetry is near 1, Vzz's sign and axis say little.", "The remaining notes are on the crystal's structure and ground state.", "The magnetic order is undecided, since the lowest states are too close to rank with confidence.", "In its magnetic order, a distortion strains the crystal by up to 0.8% and shifts atoms by up to 0.08 Å, which is averaged out in the structure that is given."]}, "run_times": {"this_property": ["r²SCAN single point with electric field gradients, 2 runs (34 atoms, spin-polarised): 4.0 min (100 k-points) and 19 min (210 k-points) on 16 vCPUs.", "r²SCAN single point (34 atoms, 180 k-points, spin-polarised): 20 min on 16 vCPUs (AMD EPYC).", "Together these used 12 vCPU-hours."]}}